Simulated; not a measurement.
{"formula": "Pb5Zr3Ti2O15", "space_group": "R3m", "property": "orbital make-up of the electronic states", "method": {"name": "r²SCAN, with Löwdin's projections of the states", "program": "our DFT code", "known_error": "In our tests on 61 crystals, our DFT code and VASP agreed within 0.05 eV on a centre and 1 point on a share nine times in ten, but another choice of orbitals often changes a share by 10 to 60% of itself, and typically moves a centre by 0.1 eV, or by 0.3 for an early metal's d and 0.7 for a metal's p."}, "notes": ["Our DFT code projects the states on free atoms' orbitals, made orthogonal by Löwdin's method, and our own script averages over energy, so counts and shares are approximate.", "A shell's centre is the mean energy of the middle 80% of its filled states, over all its element's atoms, and its marks are the means around their 10% and 90% points. Its count includes its share of the bonds, so a formally empty shell has one too.", "What a shell has below the lowest energy that is counted, as in the 2s bands of N, O and F, is left out, so its count can be short.", "Energies are from the valence-band top, and states are counted down to −12 eV, or −17 for Pb 6s. A shell may have gaps between its marks, so its centre is a mean and needn't be a level. Weight in a distant band can pull a mark far out, and the centre too.", "The shares of the highest filled and the lowest empty state are means over any states that are degenerate with them. Those within 0.3 eV can differ, since a flatter band nearby can outweigh that state.", "The rest of the states lies in shells that aren't named, such as most elements' outer s, or in no orbital, as between the atoms. Most metals' empty p shells aren't projected on, so their neighbours' counts and shares take in part of that weight.", "These states are calculated without spin–orbit coupling, which would split Pb 6p.", "The remaining notes are on the crystal's structure and ground state.", "In a wide-gap oxide of Ti, V, Nb, Ta, Mo or W, the gap in r²SCAN is typically 0 to 15% below the measured edge of absorption, by our tests.", "With spin–orbit coupling a gap in r²SCAN is usually too narrow, so it needn't be nearer the real one than the gap without."], "values": {"filled_shells": {"Pb 6s": {"electrons_per_atom": 1.8, "centre_eV": -5.48, "lower_mark_eV": -7.2, "upper_mark_eV": -0.7}, "Pb 6p": {"electrons_per_atom": 0.9, "centre_eV": -2.96, "lower_mark_eV": -4.3, "upper_mark_eV": -1.0}, "Zr 4d": {"electrons_per_atom": 1.8, "centre_eV": -3.35, "lower_mark_eV": -5.5, "upper_mark_eV": -1.5}, "Ti 3d": {"electrons_per_atom": 1.9, "centre_eV": -3.16, "lower_mark_eV": -4.8, "upper_mark_eV": -1.5}, "O 2p": {"electrons_per_atom": 4.9, "centre_eV": -2.27, "lower_mark_eV": -4.3, "upper_mark_eV": -0.7}}, "shares_within_0.3_eV_of_the_valence_band_top_percent": {"O 2p": 72, "Pb 6s": 21, "Pb 6p": 5, "Ti 3d": 1, "Zr 4d": 1, "the rest": 2}, "shares_within_0.3_eV_of_the_conduction_band_bottom_percent": {"Ti 3d": 77, "O 2p": 10, "Pb 6p": 5, "Zr 4d": 5, "the rest": 2}, "shares_of_the_highest_filled_state_percent": {"O 2p": 71, "Pb 6s": 23, "Pb 6p": 3, "the rest": 2}, "shares_of_the_lowest_empty_state_percent": {"Ti 3d": 68, "Pb 6p": 15, "O 2p": 8, "Zr 4d": 4, "the rest": 4}}, "structure": {"cell": {"a": 5.77, "c": 35.955}, "sites": [["Pb", "3a", 0, 0, 0], ["Pb", "3a", 0, 0, 0.1932], ["Pb", "3a", 0, 0, 0.3977], ["Pb", "3a", 0, 0, 0.5971], ["Pb", "3a", 0, 0, 0.7919], ["Zr", "3a", 0, 0, 0.2868], ["Zr", "3a", 0, 0, 0.6895], ["Zr", "3a", 0, 0, 0.8849], ["Ti", "3a", 0, 0, 0.0899], ["Ti", "3a", 0, 0, 0.487], ["O", "9b", 0.1657, 0.8343, 0.511], ["O", "9b", 0.1689, 0.8311, 0.1141], ["O", "9b", 0.1742, 0.8258, 0.9124], ["O", "9b", 0.1749, 0.8251, 0.315], ["O", "9b", 0.177, 0.823, 0.7174]], "relaxed_in": "r²SCAN", "starting_structure": "a calculated one from the Materials Project"}, "ground_state": {"method": "r²SCAN", "program": "our DFT code", "energy_above_hull_meV_per_atom": 38, "magnetic_order": "none"}, "notes_on_the_results": {"notes": ["The remaining notes are on the crystal's structure and ground state.", "Another structure of this formula, one from the Materials Project in space group Cm, lies 7 meV per atom below the crystal."]}, "run_times": {"this_property": ["Our DFT code, r²SCAN single point with density of states (25 atoms, 5×5×5 k-mesh, 11×11×11 k-mesh for the density of states): 90 s on 16 vCPUs (AMD EPYC)."]}}